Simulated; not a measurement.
{"formula": "Sc2Se3", "space_group": "R-3m", "property": "relaxed structure and formation energy", "method": {"name": "r²SCAN+rVV10", "program": "dft", "known_error": "On layered crystals in our tests, it missed measured formation enthalpies by 0.08 eV per atom and volumes by 1.9% on average. Its competing phases and elements may have used any of our builds. Put on one zero, their energies agreed within 0.13 meV per atom in nine of ten, but about one magnetic run in fifty ended in another state."}, "notes": ["A learned potential took the relaxation's first steps, and DFT finished it. No distortion of lower symmetry was looked for, except any that an order of spins or orbitals brings, so the crystal may be unstable against one.", "The hull is built from a list of measured and predicted phases of these elements, in the same method. Most of those were relaxed by a learned potential and then loosely by DFT, which in a few left the potential's cell as it was.", "In our tests the cohesive energies of 22 transition metals missed by 0.4 eV per atom on average, and a compound carries its elements' errors in proportion.", "A label such as Se1 counts that element's sites, in the structure's order.", "The formation energy is relative to hcp Sc (ferromagnetic in r²SCAN+rVV10, unlike the real metal; the moments lower that metal by about 40 meV per Sc atom) and trigonal Se.", "The gap in r²SCAN+rVV10 is typically 20 to 30% too narrow, by our tests."], "values": {"formation_energy_eV_per_atom": -1.908, "energy_above_hull_meV_per_atom": 68, "cohesive_energy_eV_per_atom": 5.21, "band_gap_eV": 1.5, "gap_is_direct": false, "least_direct_gap_eV": 2.11, "density_g_per_cm3": 4.5, "volume_Å3_per_atom": 24.14, "magnetic_order": "none", "dimensions_of_bonding": 2, "is_polar": false, "nearest_neighbours_Å": {"Sc–Se": 2.6}, "neighbours": {"Sc": "6 Se (3 at 2.60 and 3 at 2.85 Å) [ScSe₆ octahedron, angles 85 to 96°]", "Se1": "6 Sc at 2.85 Å", "Se2": "3 Sc at 2.60 Å"}, "shortest_distances_of_other_pairs_Å": {"Sc–Sc": 3.86}, "lowest_mixture_of_other_formulas": [{"formula": "Sc5Se8", "space_group": "C2/m", "share_of_atoms": 0.65, "formation_energy_eV_per_atom": -1.822, "structure_is_from": "Alexandria"}, {"formula": "Sc3Se4", "space_group": "C2/m", "share_of_atoms": 0.35, "formation_energy_eV_per_atom": -1.98, "structure_is_by_analogy": true}], "energy_above_that_mixture_meV_per_atom": -31}, "measured": ["Measured on Sc2Se3 (Fddd): band gap 2.13 eV.", "Measured on Sc2Se3 (Fddd): cohesive energy 4.91 eV per atom (heats of formation).", "Measured on Sc2Se3 (Sc2S3 type, orthorhombic, Fddd): density 4.55 g/cm³ (298 K)."], "structure": {"cell": {"a": 3.856, "c": 28.11}, "sites": [["Sc", "6c", 0, 0, 0.3964], ["Se", "3a", 0, 0, 0], ["Se", "6c", 0, 0, 0.2226]], "relaxed_in": "r²SCAN+rVV10", "before_relaxation": {"source": "a calculated one from the Alexandria database", "space_group": "R-3m", "cell": {"a": 3.881, "c": 29.591}, "sites": [["Sc", "6c", 0, 0, 0.3937], ["Se", "3a", 0, 0, 0], ["Se", "6c", 0, 0, 0.2273]]}}, "notes_on_the_results": {"notes": ["Through its 6 Se, Sc shares edges with 9 Sc, and corners with 3 Sc (Sc–Se–Sc 180°).", "The strongest bonds, judged by their lengths, form layers, and the shortest contact between those is Se–Se at 3.85 Å.", "The crystal lies 68 meV per atom above another structure of this formula, one from the Materials Project in space group Fddd. That structure has a formation energy of −1.976 eV per atom and 23.9 Å³ per atom, and is listed with 20 atoms in its primitive cell. On its own mesh of k-points, that structure's gap is 0.9 eV in r²SCAN+rVV10 (a full calculation, which looks between those k-points, may find it up to 1 eV narrower, or closed). The Materials Project or the COD lists a sample in that space group.", "No moments survive from a start with parallel spins.", "The band gap is indirect, from a point near k = (0.08, 0.02, 0) to the zone-boundary point k = (0.5, 0, 0.5). The least direct gap lies at a point near k = (0.01, 0.12, 0.14). Here k is in the reciprocal axes of the conventional cell."]}, "run_times": {"relaxation_and_ground_state": ["The learned potential PET-MAD, first guess at the structure, which DFT may not use (5 atoms): 14 s on 4 vCPUs (AMD EPYC).", "r²SCAN+rVV10 single point (5 atoms, 100 k-points, spin-polarised): 6 s on 4 vCPUs (AMD EPYC).", "r²SCAN+rVV10 relaxation (5 atoms, 100 k-points, 7 steps): 9 s on 4 vCPUs (AMD EPYC).", "r²SCAN+rVV10 relaxation (5 atoms, 432 k-points, 2 steps): 6 s on 16 vCPUs (AMD EPYC).", "r²SCAN+rVV10 single point with band energies, 4 runs (5 atoms, 100 k-points): from 5 s (bands at 18 k-points) to 7 s (bands at 61 k-points) on 4 vCPUs (AMD EPYC), summing to 24 s.", "Together these used 5.1 vCPU-minutes."]}}